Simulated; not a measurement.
{"formula": "Zr5Pb3Se", "space_group": "P6_3/mcm", "property": "shifts of the vibrations at Γ with pressure", "method": {"name": "harmonic modes at Γ, from force constants by perturbation theory in r²SCAN, in cells with 2% less and more volume, with the shape and atoms relaxed", "program": "The DFT code, with our own scripts for the modes and their slopes", "known_error": "In our only test on a metal, Sb, the slope was nearly twice the measured one, while in 14 insulators without moments, half of 62 measured slopes, all under 10 cm⁻¹ per GPa, were met within 0.4."}, "notes": ["A Grüneisen parameter is −d ln ν/d ln V, and a slope is that times the frequency over the bulk modulus, both at zero pressure and 0 K.", "In our tests, two codes' Grüneisen parameters differed by up to 0.15 for lines above 170 cm⁻¹, and mostly by up to 0.4 for those from 90 to 150, and none under 90 was compared. For a line near 90 cm⁻¹ that pressure softens fast, they were −5.9 and −4.4.", "In our tests on 20 non-magnetic metals in r²SCAN, 1.5 times the k-points along each axis changed the highest line's Grüneisen parameter by 3% or less in 18, and by 10 and 14% in the other two.", "The k-points can move a metal's low modes far: in our tests a denser mesh raised one by half in one metal, and made a large imaginary one real in another.", "The vibrations are calculated without spin–orbit coupling, which can shift them with such heavy atoms."], "caution": "Some of these results are doubtful; see the notes after them.", "structure": {"cell": {"a": 8.714, "c": 6.119}, "sites": [["Zr", "4d", "1/3", "2/3", 0], ["Zr", "6g", 0.261, 0, 0.25], ["Pb", "6g", 0.605, 0, 0.25], ["Se", "2b", 0, 0, 0]], "relaxed_in": "r²SCAN", "starting_structure": "a calculated one from the Open Quantum Materials Database"}, "values": {"highest_mode_slope_cm-1_per_GPa": 3.8, "highest_mode_gruneisen_parameter": 1.54, "least_gruneisen_parameter_of_modes_from_50_cm-1": 1.3, "modes": [{"frequency_cm-1": 53, "symmetry": "E2u", "allowed_in": "neither Raman nor infrared", "gruneisen_parameter": 1.5, "slope_cm-1_per_GPa": 0.7, "kinetic_energy_and_motion": "Pb 48%, Zr 37%, Se 15%"}, {"frequency_cm-1": 72, "symmetry": "E1g", "allowed_in": "Raman", "gruneisen_parameter": 1.3, "slope_cm-1_per_GPa": 0.8, "kinetic_energy_and_motion": "Pb 80%, Zr 20%"}, {"frequency_cm-1": 77, "symmetry": "E1u", "allowed_in": "infrared", "gruneisen_parameter": 1.9, "slope_cm-1_per_GPa": 1.3, "kinetic_energy_and_motion": "Pb 58%, Zr 30%"}, {"frequency_cm-1": 79, "symmetry": "E2g", "allowed_in": "Raman", "gruneisen_parameter": 1.9, "slope_cm-1_per_GPa": 1.4, "kinetic_energy_and_motion": "Pb 72%, Zr 28%"}, {"frequency_cm-1": 80, "symmetry": "A2g", "allowed_in": "neither Raman nor infrared", "gruneisen_parameter": 1.6, "slope_cm-1_per_GPa": 1.1, "kinetic_energy_and_motion": "Pb 75%, Zr 25%"}, {"frequency_cm-1": 85, "symmetry": "B2g", "allowed_in": "neither Raman nor infrared", "gruneisen_parameter": 1.3, "slope_cm-1_per_GPa": 1.1, "kinetic_energy_and_motion": "Pb 72%, Zr 28%"}, {"frequency_cm-1": 86, "symmetry": "B1u", "allowed_in": "neither Raman nor infrared", "gruneisen_parameter": 1.4, "slope_cm-1_per_GPa": 1.1, "kinetic_energy_and_motion": "Pb 77%, Zr 22%"}, {"frequency_cm-1": 90, "symmetry": "E2u", "allowed_in": "neither Raman nor infrared", "gruneisen_parameter": 2.1, "slope_cm-1_per_GPa": 1.8, "kinetic_energy_and_motion": "Pb 46%, Se 33%, Zr 20%"}, {"frequency_cm-1": 92, "symmetry": "B2u", "allowed_in": "neither Raman nor infrared", "gruneisen_parameter": 1.6, "slope_cm-1_per_GPa": 1.4, "kinetic_energy_and_motion": "Pb 69%, Zr 31%"}, {"frequency_cm-1": 94, "symmetry": "A2u", "allowed_in": "infrared", "gruneisen_parameter": 2.5, "slope_cm-1_per_GPa": 2.2, "kinetic_energy_and_motion": "Zr 38%, Pb 33%, Se 30%"}, {"frequency_cm-1": 101, "symmetry": "A1g", "allowed_in": "Raman", "gruneisen_parameter": 1.4, "slope_cm-1_per_GPa": 1.3, "kinetic_energy_and_motion": "Pb 87%"}, {"frequency_cm-1": 105, "symmetry": "E2g", "allowed_in": "Raman", "gruneisen_parameter": 1.6, "slope_cm-1_per_GPa": 1.5, "kinetic_energy_and_motion": "Pb 85%"}, {"frequency_cm-1": 126, "symmetry": "E1u", "allowed_in": "infrared", "gruneisen_parameter": 1.4, "slope_cm-1_per_GPa": 1.7, "kinetic_energy_and_motion": "Zr 50%, Pb 25%, Se 25%"}, {"frequency_cm-1": 127, "symmetry": "B1g", "allowed_in": "neither Raman nor infrared", "gruneisen_parameter": 1.9, "slope_cm-1_per_GPa": 2.2, "kinetic_energy_and_motion": "Zr 100%"}, {"frequency_cm-1": 130, "symmetry": "E1g", "allowed_in": "Raman", "gruneisen_parameter": 2.4, "slope_cm-1_per_GPa": 2.8, "kinetic_energy_and_motion": "Zr 91%"}, {"frequency_cm-1": 130, "symmetry": "B2g", "allowed_in": "neither Raman nor infrared", "gruneisen_parameter": 2.8, "slope_cm-1_per_GPa": 3.3, "kinetic_energy_and_motion": "Zr 72%, Pb 28%"}, {"frequency_cm-1": 132, "symmetry": "A2u", "allowed_in": "infrared", "gruneisen_parameter": 1.9, "slope_cm-1_per_GPa": 2.2, "kinetic_energy_and_motion": "Zr 86%"}, {"frequency_cm-1": 154, "symmetry": "B2u", "allowed_in": "neither Raman nor infrared", "gruneisen_parameter": 2.2, "slope_cm-1_per_GPa": 3.2, "kinetic_energy_and_motion": "Zr 69%, Pb 31%"}, {"frequency_cm-1": 157, "symmetry": "E2g", "allowed_in": "Raman", "gruneisen_parameter": 1.9, "slope_cm-1_per_GPa": 2.7, "kinetic_energy_and_motion": "Zr 93%"}, {"frequency_cm-1": 163, "symmetry": "E1u", "allowed_in": "infrared", "gruneisen_parameter": 1.9, "slope_cm-1_per_GPa": 2.8, "kinetic_energy_and_motion": "Zr 58%, Pb 35%"}, {"frequency_cm-1": 163, "symmetry": "E2u", "allowed_in": "neither Raman nor infrared", "gruneisen_parameter": 2.1, "slope_cm-1_per_GPa": 3.2, "kinetic_energy_and_motion": "Zr 80%"}, {"frequency_cm-1": 164, "symmetry": "B1u", "allowed_in": "neither Raman nor infrared", "gruneisen_parameter": 1.5, "slope_cm-1_per_GPa": 2.3, "kinetic_energy_and_motion": "Zr 62%, Pb 21%, Se 17%"}, {"frequency_cm-1": 164, "symmetry": "A2g", "allowed_in": "neither Raman nor infrared", "gruneisen_parameter": 2.0, "slope_cm-1_per_GPa": 3.0, "kinetic_energy_and_motion": "Zr 82%, Pb 18%"}, {"frequency_cm-1": 165, "symmetry": "E2g", "allowed_in": "Raman", "gruneisen_parameter": 2.0, "slope_cm-1_per_GPa": 3.0, "kinetic_energy_and_motion": "Zr 86%"}, {"frequency_cm-1": 170, "symmetry": "A2u", "allowed_in": "infrared", "gruneisen_parameter": 1.79, "slope_cm-1_per_GPa": 2.8, "kinetic_energy_and_motion": "Se 62%, Zr 37%; stretches Zr–Se"}, {"frequency_cm-1": 176, "symmetry": "E2u", "allowed_in": "neither Raman nor infrared", "gruneisen_parameter": 1.9, "slope_cm-1_per_GPa": 3.1, "kinetic_energy_and_motion": "Zr 63%, Se 37%; stretches Zr–Se"}, {"frequency_cm-1": 177, "symmetry": "E1u", "allowed_in": "infrared", "gruneisen_parameter": 1.83, "slope_cm-1_per_GPa": 3.0, "kinetic_energy_and_motion": "Zr 74%, Pb 26%"}, {"frequency_cm-1": 180, "symmetry": "E1g", "allowed_in": "Raman", "gruneisen_parameter": 1.63, "slope_cm-1_per_GPa": 2.7, "kinetic_energy_and_motion": "Zr 89%"}, {"frequency_cm-1": 182, "symmetry": "E2g", "allowed_in": "Raman", "gruneisen_parameter": 1.87, "slope_cm-1_per_GPa": 3.1, "kinetic_energy_and_motion": "Zr 78%, Pb 22%"}, {"frequency_cm-1": 196, "symmetry": "A1g", "allowed_in": "Raman", "gruneisen_parameter": 1.71, "slope_cm-1_per_GPa": 3.1, "kinetic_energy_and_motion": "Zr 87%; stretches Zr–Se"}, {"frequency_cm-1": 211, "symmetry": "E1u", "allowed_in": "infrared", "gruneisen_parameter": 1.97, "slope_cm-1_per_GPa": 3.8, "kinetic_energy_and_motion": "Se 50%, Zr 49%; stretches Zr–Se"}, {"frequency_cm-1": 221, "symmetry": "B1u", "allowed_in": "neither Raman nor infrared", "gruneisen_parameter": 1.94, "slope_cm-1_per_GPa": 3.9, "kinetic_energy_and_motion": "Zr 98%"}, {"frequency_cm-1": 227, "symmetry": "A2g", "allowed_in": "neither Raman nor infrared", "gruneisen_parameter": 1.89, "slope_cm-1_per_GPa": 3.9, "kinetic_energy_and_motion": "Zr 93%"}, {"frequency_cm-1": 267, "symmetry": "B1u", "allowed_in": "neither Raman nor infrared", "gruneisen_parameter": 1.54, "slope_cm-1_per_GPa": 3.8, "kinetic_energy_and_motion": "Se 82%, Zr 17%; stretches Zr–Se"}], "bulk_modulus_GPa": 109, "percent_change_of_axes_for_1_percent_of_volume": {"a": 0.3, "c": 0.41}}, "ground_state": {"method": "r²SCAN", "program": "dft", "energy_above_hull_meV_per_atom": 0, "magnetic_order": "none"}, "notes_on_the_results": {"notes": ["If it's really a metal, free electrons largely hide the infrared lines.", "A separate calculation of its harmonic spectrum, by frozen waves, found no imaginary mode at its own wavevectors."]}, "run_times": {"this_property": ["r²SCAN relaxation in a fixed cell, 5 runs (18 atoms, 288 k-points): from 15 s (1 step) to 43 s (3 steps) on 16 vCPUs (Intel Xeon), summing to 2.1 min.", "r²SCAN DFPT Γ-point phonons with their ground state, 3 runs (18 atoms, 288 k-points): 17 to 52 min each on 16 vCPUs, summing to 1.7 h.", "Together these used 28 vCPU-hours."]}}